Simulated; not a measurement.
{"formula": "BiCrO3", "space_group": "R3c", "property": "relaxed structure and formation energy", "method": {"name": "r²SCAN+U (U = 1 eV on Cr)", "program": "dft", "known_error": "On oxides and halides with a U in our tests, it missed measured formation enthalpies by 0.03 eV per atom and volumes by 1% on average. Its competing phases and elements may have used any of our builds. Put on one zero, their energies agreed within 0.13 meV per atom in nine of ten, but about one magnetic run in fifty ended in another state."}, "notes": ["A learned potential took the relaxation's first steps, and DFT finished it. No distortion of lower symmetry was looked for, except any that an order of spins or orbitals brings, so the crystal may be unstable against one.", "The values with spin–orbit coupling rest on a further run, with no atom moved and the spins started along c. All the others leave it out. In our tests on four compounds of Pb, formation energies lay 0.12 eV per atom below measured enthalpies on average without the coupling, and 0.03 below with it.", "The hull is built from a list of measured and predicted phases of these elements, in the same method. Most of those were relaxed by a learned potential and then loosely by DFT, which in a few left the potential's cell as it was.", "The energies of the metals with a U, and of O₂, F₂ and Cl₂, each have a shift that is fitted to measured formation enthalpies.", "The formation energy is relative to rhombohedral Bi, Cr's fitted energy and O₂'s fitted energy.", "The relaxed crystal is itself among the listed phases, one from the Materials Project.", "In our tests on oxides, the gap in r²SCAN with a U missed measured ones by 0.5 eV on average, and was about as often too wide as too narrow.", "With spin–orbit coupling a gap in r²SCAN+U is usually too narrow, so it needn't be nearer the real one than the gap without.", "r²SCAN+U can choose the wrong magnetic order, or give one to a crystal that really has none."], "structure": {"cell": {"a": 5.522, "c": 13.591}, "sites": [["Bi", "6a", 0, 0, 0], ["Cr", "6a", 0, 0, 0.222], ["O", "18b", 0.1093, 0.3501, 0.295]], "relaxed_in": "r²SCAN+U (U = 1 eV on Cr)", "before_relaxation": {"source": "a calculated one from the Alexandria database", "space_group": "R3c", "cell": {"a": 5.602, "c": 13.817}, "sites": [["Bi", "6a", 0, 0, 0], ["Cr", "6a", 0, 0, 0.2224], ["O", "18b", 0.1015, 0.3516, 0.2941]]}}, "values": {"formation_energy_eV_per_atom": -1.855, "energy_above_hull_meV_per_atom": 18, "band_gap_eV": 2.62, "gap_is_direct": false, "least_direct_gap_eV": 2.79, "density_g_per_cm3": 8.58, "volume_Å3_per_atom": 11.96, "magnetic_order": "antiferromagnetic", "kind_of_order_is_decided_in_this_method": true, "net_moment_μB_per_formula_unit": 0.0, "formation_energy_with_spin_orbit_eV_per_atom": -1.76, "band_gap_with_spin_orbit_eV": 2.25, "dimensions_of_bonding": 3, "is_polar": true, "nearest_neighbours_Å": {"Cr–O": 1.98, "Bi–O": 2.34}, "neighbours": {"Bi": "6 O (3 at 2.34 and 3 at 2.46 Å)", "Cr": "6 O (3 at 1.98 and 3 at 2.01 Å) [CrO₆ octahedron, angles 84 to 97°]", "O": "2 Cr at 1.98 and 2.01 Å (157° apart) and 2 Bi at 2.34 and 2.46 Å"}, "shortest_distances_of_other_pairs_Å": {"Bi–Cr": 3.02, "Bi–Bi": 3.91, "Cr–Cr": 3.91}, "lowest_mixture_of_other_formulas": [{"formula": "Bi2O3", "space_group": "P2_1/c", "share_of_atoms": 0.5, "formation_energy_eV_per_atom": -1.373, "structure_is_from": "the Materials Project"}, {"formula": "Cr2O3", "space_group": "R-3c", "share_of_atoms": 0.5, "formation_energy_eV_per_atom": -2.375, "structure_is_from": "the Materials Project"}], "energy_above_that_mixture_meV_per_atom": 18}, "measured": ["Measured on BiCrO3 (C2/c): band gap 2.7 eV (approximate value).", "Measured on BiCrO3 (monoclinic distorted perovskite, C2/c): band gap 1.4 eV (powder, soft X-ray emission and absorption).", "Measured on BiCrO3 (perovskite, C2/c): density 8.715 g/cm³ (from unit-cell volume).", "Measured on BiCrO3 (C2/c): saturation moment per atom 0.01 μB (in a saturating field, approximate weak net moment of antiferromagnet, below 120 K).", "Measured on CrBiO3 (C2/c): volume 11.79 Å³/atom (130 K, diffraction).", "Measured on CrBiO3 (C2/c): volume 11.77 Å³/atom (80 K, diffraction)."], "notes_on_the_results": {"notes": ["Through its 6 O, Bi shares a face with 1 Cr, edges with 3 Cr, and corners with 6 Bi (Bi–O–Bi 109°) and 3 Cr. Through its 6 O, Cr shares a face with 1 Bi, edges with 3 Bi, and corners with 3 Bi and 6 Cr (Cr–O–Cr 157°).", "Another structure of this formula, a measured one (COD 4004038) in space group C2/c, lies 2 meV per atom above the crystal, which counts as a tie, and has nearly the same volume.", "Occupations of the d shells' natural orbitals, out of 1 for each spin, with U = 1 eV on Cr: Cr, majority 0.98 × 3, 0.30 × 2 and minority 0.24 × 2, 0.10 × 3.", "The band gap is indirect, from the zone-boundary point k = (0, 0, 1.5) to the zone-boundary point k = (0, 0.5, 1). The least direct gap lies at the zone-boundary point k = (0, 0.5, 1). Here k is in the reciprocal axes of the conventional cell."]}, "run_times": {"relaxation_and_ground_state": ["The learned potential PET-OMat, first guess at the structure, which DFT may not use (10 atoms): 7 s on 4 vCPUs (AMD EPYC).", "r²SCAN+U single point, 9 runs: from 6 s (10 atoms, 4×4×4 k-mesh, light settings) to 22 s (10 atoms, 7×7×7 k-mesh, spin-polarised) on 4 vCPUs (AMD EPYC), summing to 1.8 min.", "r²SCAN+U single point (20 atoms, 32 k-points, spin-polarised, light settings): 8 s on 16 vCPUs (AMD EPYC).", "r²SCAN+U relaxation, 2 runs (10 atoms, 4×4×4 k-mesh, spin-polarised): 15 s (5 steps) and 18 s (6 steps) on 4 vCPUs (AMD EPYC).", "r²SCAN+U single point with band energies, 3 runs (10 atoms, 7×7×7 k-mesh, spin-polarised): from 7 s (bands at 38 k-points) to 13 s (bands at 69 k-points) on 16 vCPUs (AMD EPYC), summing to 33 s.", "r²SCAN+U single point with band energies (10 atoms, 4×4×4 k-mesh, bands at 10 k-points, spin-polarised): 9 s on 4 vCPUs (AMD EPYC).", "r²SCAN+U+SOC single point with band energies (10 atoms, 4×4×4 k-mesh, bands at 10 k-points): 24 s on 4 vCPUs (AMD EPYC).", "r²SCAN+U+SOC single point with band energies (10 atoms, 4×4×4 k-mesh, with a search for the band edges over many further k-points): 15 s on 16 vCPUs (AMD EPYC).", "Together these used 27 vCPU-minutes."]}}